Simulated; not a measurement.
{"formula": "TiNi6Al3", "space_group": "P2_1/m", "property": "orbital make-up of the electronic states", "method": {"name": "r²SCAN, with Löwdin's projections of the states", "program": "our DFT code", "known_error": "In our tests on 61 crystals, our DFT code and VASP agreed within 0.05 eV on a centre and 1 point on a share nine times in ten, but another choice of orbitals often changes a share by 10 to 60% of itself, and typically moves a centre by 0.1 eV, or by 0.3 for an early metal's d and 0.7 for a metal's p."}, "notes": ["Our DFT code projects the states on free atoms' orbitals, made orthogonal by Löwdin's method, and our own script averages over energy, so counts and shares are approximate.", "A shell's centre is the mean energy of the middle 80% of its filled states, over all its element's atoms, and its marks are the means around their 10% and 90% points. Its count includes its share of the bonds, so a formally empty shell has one too.", "Energies are from the Fermi level, and states are counted down to −12 eV, or −17 for Ti 3d and Al 3p. A shell may have gaps between its marks, so its centre is a mean and needn't be a level. Weight in a distant band can pull a mark far out, and the centre too.", "Densities of states are of both spins, and are converged to about 5%, except beside narrow peaks and in dips. Those at the Fermi level are averaged over about 0.1 eV, so beside a steep edge they take in its tail.", "The rest of the states lies in shells that aren't named, such as most elements' outer s, or in no orbital, as between the atoms. Most metals' empty p shells aren't projected on, so their neighbours' counts and shares take in part of that weight."], "structure": {"cell": {"a": 7.477, "b": 3.816, "c": 8.269, "beta": 97.29}, "sites": [["Ti", "2e", 0.0596, 0.25, 0.3815], ["Ni", "2e", 0.1557, 0.25, 0.7122], ["Ni", "2e", 0.3694, 0.25, 0.3084], ["Ni", "2e", 0.5437, 0.25, 0.8978], ["Ni", "2e", 0.7442, 0.25, 0.487], ["Ni", "2e", 0.8447, 0.25, 0.7867], ["Ni", "2e", 0.9421, 0.25, 0.0883], ["Al", "2e", 0.2477, 0.25, 0.0224], ["Al", "2e", 0.4493, 0.25, 0.6033], ["Al", "2e", 0.6537, 0.25, 0.1907]], "relaxed_in": "r²SCAN", "starting_structure": "a calculated one from the Alexandria database"}, "values": {"filled_shells": {"Ti 3d": {"electrons_per_atom": 2.9, "centre_eV": -2.62, "lower_mark_eV": -4.5, "upper_mark_eV": -0.6}, "Ni 3d": {"electrons_per_atom": 8.9, "centre_eV": -2.35, "lower_mark_eV": -3.9, "upper_mark_eV": -1.0}, "Al 3p": {"electrons_per_atom": 2.5, "centre_eV": -4.48, "lower_mark_eV": -8.2, "upper_mark_eV": -1.3}}, "states_at_the_fermi_level_per_eV_per_atom": 0.58, "mean_states_per_eV_per_atom_in_ranges_from_the_fermi_level": {"−1.5 to 0 eV": 0.9, "−0.3 to 0 eV": 0.53, "0 to 0.3 eV": 0.6, "0 to 1.5 eV": 0.51}, "shares_at_the_fermi_level_percent": {"Ni 3d": 59, "Ti 3d": 15, "Al 3p": 15, "the rest": 11}, "states_at_the_fermi_level_per_eV_per_atom_of_its_element": {"Ti 3d": 0.87, "Ni 3d": 0.58, "Al 3p": 0.28}}, "ground_state": {"method": "r²SCAN", "program": "our DFT code", "energy_above_hull_meV_per_atom": 61, "magnetic_order": "none"}, "notes_on_the_results": {"notes": ["Within 1.5 eV of the Fermi level the density of states, per eV and atom and averaged over about 0.1 eV, is highest (2.14) at the lower end of that range. Within 1.5 eV of the Fermi level it is lowest (0.30) at +1.45 eV."]}, "run_times": {"this_property": ["Our DFT code, r²SCAN single point with density of states (20 atoms, 225 k-points, 1,224-point k-mesh for the density of states): 2.4 min on 16 vCPUs (Intel Xeon)."]}}